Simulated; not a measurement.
{"formula": "Ba3Mg2Au4In2", "space_group": "P-3m1", "property": "electric field gradients and quadrupole couplings", "method": {"name": "r²SCAN", "program": "dft", "known_error": "These runs use's own PAW data, which differ from the ground state's."}, "notes": ["The gradients are for atoms at rest. Vzz is the tensor's principal value of largest size. A coupling is the size of eQVzz/h, for the isotope's tabulated quadrupole moment Q (Stone, IAEA, INDC(NDS)-0833, 2021). A site's number counts its element's sites in the structure's order.", "Spin–orbit coupling is left out, which can move the gradients at and beside Au and In. In our tests it moved some heavy elements' by next to nothing, and Bi's in Bi₂Se₃ by over half."], "caution": "Some of these results are doubtful; see the notes after them.", "structure": {"cell": {"a": 4.786, "c": 16.701}, "sites": [["Ba", "1a", 0, 0, 0], ["Ba", "2c", 0, 0, 0.2815], ["Mg", "2d", "1/3", "2/3", 0.4427], ["Au", "2d", "1/3", "2/3", 0.1399], ["Au", "2d", "1/3", "2/3", 0.602], ["In", "2d", "1/3", "2/3", 0.8581]], "relaxed_in": "r²SCAN", "starting_structure": "a calculated one from the Alexandria database"}, "values": {"sites": {"Ba1": {"Vzz_1e21_V_per_m2": -7.59, "asymmetry": 0.0, "isotope": "137Ba", "quadrupole_coupling_size_MHz": 43.3, "highest_NQR_line_MHz": 21.7}, "Ba2": {"Vzz_1e21_V_per_m2": -4.2, "asymmetry": 0.0, "isotope": "137Ba", "quadrupole_coupling_size_MHz": 24.0, "highest_NQR_line_MHz": 12.0}, "Mg": {"Vzz_1e21_V_per_m2": null}, "Au1": {"Vzz_1e21_V_per_m2": 33.9, "asymmetry": 0.0, "Vzz_axis": "along c", "isotope": "197Au", "quadrupole_coupling_size_MHz": 449, "highest_NQR_line_MHz": 224}, "Au2": {"Vzz_1e21_V_per_m2": 8.8, "asymmetry": 0.0, "Vzz_axis": "along c (towards a neighbouring Mg)", "isotope": "197Au", "quadrupole_coupling_size_MHz": 116, "highest_NQR_line_MHz": 58.2}, "In": {"Vzz_1e21_V_per_m2": 18.9, "asymmetry": 0.0, "isotope": "115In", "quadrupole_coupling_size_MHz": 352, "highest_NQR_line_MHz": 58.7}}}, "ground_state": {"method": "r²SCAN", "program": "dft", "energy_above_hull_meV_per_atom": 103, "magnetic_order": "none"}, "notes_on_the_results": {"notes": ["In 10²¹ V/m², Vzz comes out as −0.12 (asymmetry 0.00) at Mg. That isn't given as a value, since it changes much with the k-points.", "At Au2, a coarser mesh of k-points changes the gradient by 7%.", "By Löwdin's projections in the DFT code, Au1's d orbitals hold 9.66 electrons, and dxy + dx²−y² − (dxz + dyz)/2 − dz² is −0.05, with z along the axis of Vzz; Au2's d orbitals hold 9.81 electrons, and dxy + dx²−y² − (dxz + dyz)/2 − dz² is +0.01, with z along the axis of Vzz. These counts move charge from anions to cations, so they compare only between sites with like neighbours, and to about 0.03 electron. A positive imbalance makes Vzz more positive, but uneven p orbitals, which aren't counted, often outweigh it.", "The gradient at Au1 and Au2 is less sure than the known error says. Those of linear gold(I) were 11 to 38% too small, and those of square-planar gold(III) up to 1.9 mm/s off, most of all where the measured one is near zero.", "At Ba1, Ba2 and In, a coarser mesh of k-points may change the gradient by up to a quarter, or by 0.04 × 10²¹ V/m² where it is small."]}, "run_times": {"this_property": ["r²SCAN single point with electric field gradients (11 atoms, 676 k-points): 88 s on 4 vCPUs (Intel Xeon).", "r²SCAN single point with electric field gradients on a coarser k-mesh as a check (11 atoms, 324 k-points): 36 s on 4 vCPUs (Intel Xeon).", "r²SCAN single point (11 atoms, 324 k-points): 52 s on 4 vCPUs (Intel Xeon).", "Together these used 12 vCPU-minutes."]}}